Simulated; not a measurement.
{"formula": "Rb2NaYbBr6", "space_group": "Fm-3m", "property": "orbital make-up of the electronic states", "method": {"name": "r²SCAN+rVV10, with Löwdin's projections of the states", "program": "our DFT code", "known_error": "In our tests on 61 crystals, our DFT code and VASP agreed within 0.05 eV on a centre and 1 point on a share nine times in ten, but another choice of orbitals often changes a share by 10 to 60% of itself, and typically moves a centre by 0.1 eV, or by 0.3 for an early metal's d and 0.7 for a metal's p."}, "notes": ["Our DFT code projects the states on free atoms' orbitals, made orthogonal by Löwdin's method, and our own script averages over energy, so counts and shares are approximate.", "A shell's centre is the mean energy of the middle 80% of its filled states, over all its element's atoms, and its marks are the means around their 10% and 90% points. Its count includes its share of the bonds, so a formally empty shell has one too.", "Energies are from the valence-band top, and states are counted down to −12 eV, or −17 for Rb 4p, Yb 5d and Br 4p. A shell may have gaps between its marks, so its centre is a mean and needn't be a level. Weight in a distant band can pull a mark far out, and the centre too.", "The shares of the highest filled and the lowest empty state are means over any states that are degenerate with them. Those within 0.3 eV can differ, since a flatter band nearby can outweigh that state.", "The rest of the states lies in shells that aren't named, such as most elements' outer s, or in no orbital, as between the atoms. Most metals' empty p shells aren't projected on, so their neighbours' counts and shares take in part of that weight.", "The d shell of Yb is wide enough to take in part of the neighbours' states, so its weight in the filled states can be too high.", "These states are calculated without spin–orbit coupling, which would split Br 4p, Rb 4p and Yb 4f.", "The remaining notes are on the crystal's structure and ground state.", "r²SCAN binds trivalent Yb too weakly, by about 0.6 eV for each Yb atom beyond its usual error, and divalent YbCl₂ by 0.4, in our tests against measurement. It also puts Yb's filled 4f levels too high, which narrows the gap of a compound of divalent Yb or closes it.", "Beside the open 4f shell of trivalent Ce, Eu or Yb, the gap in r²SCAN+rVV10 usually opens at the 4f levels, and was 4 to 8 times too narrow in our tests on five oxides.", "r²SCAN+rVV10 can choose the wrong magnetic order, or give one to a crystal that really has none."], "caution": "The crystal's structure or ground state is in some doubt; see the notes after the results.", "values": {"filled_shells": {"Rb 4p": {"electrons_per_atom": 6.0, "centre_eV": -9.48, "lower_mark_eV": -9.5, "upper_mark_eV": -9.4}, "Yb 5d": {"electrons_per_atom": 2.0, "centre_eV": null, "lower_mark_eV": null, "upper_mark_eV": -1.3}, "Yb 4f": {"electrons_per_atom": 13.2, "centre_eV": -1.68, "lower_mark_eV": -2.4, "upper_mark_eV": -0.8}, "Br 4p": {"electrons_per_atom": 5.5, "centre_eV": -1.21, "lower_mark_eV": -2.3, "upper_mark_eV": -0.3}}, "shares_within_0.3_eV_of_the_valence_band_top_percent": {"Br 4p": 94, "Yb 4f": 5, "the rest": 1}, "shares_within_0.3_eV_of_the_conduction_band_bottom_percent": {"Yb 4f": 80, "Br 4p": 20, "the rest": 1}, "shares_of_the_highest_filled_state_percent": {"Br 4p": 100}, "shares_of_the_lowest_empty_state_percent": {"Yb 4f": 86, "Br 4p": 13, "the rest": 1}}, "structure": {"cell": {"a": 11.064}, "sites": [["Rb", "8c", 0.25, 0.25, 0.25], ["Na", "4a", 0, 0, 0], ["Yb", "4b", 0.5, 0.5, 0.5], ["Br", "24e", 0.2537, 0, 0]], "relaxed_in": "r²SCAN+rVV10", "starting_structure": "a guess, made by putting other elements into another crystal's structure, and relaxing or resizing it with learned potentials"}, "ground_state": {"method": "r²SCAN+rVV10", "program": "our DFT code", "energy_above_hull_meV_per_atom": 14, "magnetic_order": "antiferromagnetic"}, "notes_on_the_results": {"notes": ["Part of Yb 5d lies far down, among the s bands, which pull its lower mark down to −13.4 eV, and can pull its centre too, which comes out at −4.22 eV, so neither is given as a value.", "The highest energy at which Rb 4p holds most of the states is −9.43 eV, and the next band begins 6.00 eV above that.", "The remaining notes are on the crystal's structure and ground state.", "A distortion to a lower symmetry strains the crystal by up to 1.1% and shifts atoms by up to 0.01 Å, which is averaged out in the structure that is given."]}, "run_times": {"this_property": ["Our DFT code, r²SCAN+rVV10 single point with density of states (20 atoms, 5×5×5 k-mesh, 9×9×9 k-mesh for the density of states, spin-polarised): 2.1 min on 16 vCPUs (Intel Xeon)."]}}